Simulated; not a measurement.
{"formula": "Ag2MgGeO4", "space_group": "I-4", "property": "Pockels effect", "method": {"name": "r²SCAN perturbation theory for χ⁽²⁾, the Raman tensors, the Born charges and the vibrations at Γ, in a clamped cell at 0 K and at low optical frequency", "program": "The DFT code, with our own scripts for combining those by Veithen, Gonze and Ghosez's formula", "known_error": "In our tests on three crystals whose gaps in r²SCAN are under 1.5 eV, CdSe's r was 0.9 times the measured one, GaAs's 1.4 times, and CuCl's had the wrong sign."}, "notes": ["r is in Voigt's notation, with x, y and z along a, b and c. Symmetry gives the entries that aren't listed, and all change sign in the inverted crystal.", "Each largest value is over all polarisations of the light and directions of the field. The field's sense, which isn't given, is the one that makes r positive, and its parts' signs follow that.", "A field E changes the refractive index n by −n³rE/2.", "The remaining notes are on the crystal's structure and ground state.", "r²SCAN puts Cu's and Ag's filled d levels too high, so such a compound's gap is typically 0.8 to 1.5 eV too narrow, and can close."], "structure": {"cell": {"a": 5.054, "c": 8.599}, "sites": [["Ag", "2a", 0, 0, 0], ["Ag", "2c", 0, 0.5, 0.25], ["Mg", "2b", 0, 0, 0.5], ["Ge", "2d", 0, 0.5, 0.75], ["O", "8g", 0.1624, 0.2665, 0.6324]], "relaxed_in": "r²SCAN", "starting_structure": "a calculated one from the Alexandria database"}, "values": {"largest_r_pm_per_V": 9.15, "largest_n3r_pm_per_V": 78.5, "largest_n3r_over_the_permittivity_along_the_field_pm_per_V": 7.54, "of_the_largest_r": {"light_polarised": "at θ = 81° from z and φ = −41° from x", "field": "at θ = 13° from z and φ = −44° from x", "electrons_part_pm_per_V": 6.53, "ions_part_pm_per_V": 2.62, "clamped_permittivity_along_the_field": 12.1, "vibrations_that_give_most": [{"frequency_cm-1": 70, "part_pm_per_V": 2.29, "kinetic_energy": "53% on Ag, 19% on Ge and 18% on O"}]}, "of_the_largest_n3r": {"light_polarised": "at θ = 90° from z and φ = −41° from x", "field": "along c", "refractive_index": 2.048, "r_pm_per_V": 9.15, "electrons_part_pm_per_V": 6.37, "ions_part_pm_per_V": 2.78, "vibrations_that_give_most": [{"frequency_cm-1": 70, "part_pm_per_V": 2.42, "kinetic_energy": "53% on Ag, 19% on Ge and 18% on O"}]}, "of_the_largest_n3r_over_the_permittivity": {"light_polarised": "at θ = 56° from z and φ = −40° from x", "field": "at θ = 63° from z and φ = −45° from x", "refractive_index": 2.032, "r_pm_per_V": 8.27, "electrons_part_pm_per_V": 7.53, "ions_part_pm_per_V": 0.74, "clamped_permittivity_along_the_field": 9.2, "vibrations_that_give_most": [{"frequency_cm-1": 70, "part_pm_per_V": 0.75, "kinetic_energy": "53% on Ag, 19% on Ge and 18% on O"}, {"frequency_cm-1": 306, "part_pm_per_V": -0.16, "kinetic_energy": "41% on O, 31% on Mg and 26% on Ge"}]}, "r_pm_per_V": {"r63": 9.05, "r41": 6.54, "r13": -1.37, "r51": -0.56}, "electrons_parts_pm_per_V": {"r63": 6.41, "r41": 6.72, "r13": -0.18, "r51": -0.18}, "ions_parts_pm_per_V": {"r63": 2.63, "r41": -0.19, "r13": -1.2, "r51": -0.38}, "refractive_indices_for_light_polarised": {"across c": 2.048, "along c": 2.0}}, "ground_state": {"method": "r²SCAN", "program": "dft", "energy_above_hull_meV_per_atom": 42, "magnetic_order": "none"}, "notes_on_the_results": {"notes": ["The electrons' response keeps r²SCAN's own gap, which is about 0.8 eV on its k-mesh, though a mesh can miss the band edges. The cell is clamped, as above its acoustic resonances, so the part that a piezoelectric strain adds is left out."]}, "run_times": {"this_property": ["r²SCAN DFPT Raman tensors and χ⁽²⁾ with their ground state (8 atoms, 5×5×5 k-mesh, 8×8×8 k-mesh for the density and further k-points of its own for the field's response): 4.0 min on 16 vCPUs (AMD EPYC).", "r²SCAN DFPT Γ-point phonons, permittivity and Born charges with their ground state (8 atoms, 6×6×6 k-mesh, further k-points of its own for the field's response): 1.9 min on 4 vCPUs (AMD EPYC 9R45).", "Together these used 71 vCPU-minutes."]}}